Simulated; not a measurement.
{"material": "P-3m1 TiSe₂(0001) on P6₃/mmc Hf(0001)", "family": "joints between two conductors", "design": {"substrate": "Hf", "film": "TiSe2", "fit": 1}, "method": "One abrupt interface between two stoichiometric slabs in vacuum, at 0 K, with the film strained to the substrate. Indices are on the axes of each space group's standard setting. Each crystal was relaxed beforehand in r²SCAN+rVV10 in VASP. The learned potential PET-MAD ranked its faces and endings, and with D3 chose the arrangement, and but for magnetic metals and some other magnets set the film's thinning and inner displacements and each slab's far face, which DFT holds as they are. r²SCAN+rVV10 in our DFT code (PAW, 480 eV, dipole correction) relaxed up to 6 Å on each side of the interface, and the same atoms of each slab alone, for up to three pairs of endings. The values are those of the pair with the highest work of separation less the cost of its two cuts, which is the potential's less what the bare slabs gain in DFT.", "check_against_measurements": {"summary": "The works were compared with published values for 30 pairs. The 6 pairs of solid elements, whose values rest on estimated surface energies, were 0.27 J/m² off (root mean square), but the 24 of a metal on a carbide, nitride or boride, mostly measured as liquid drops and then raised by 28% (the median by which the solid metals' calculated surface energies exceed their liquids' measured surface tensions), were 1.3 J/m² too high on average, and their differences hardly beat predicting none (1.15 against 1.26 J/m²). The work functions of 41 faces, nearly all of elements, were 0.31 eV off, and 0.11 eV too low on average. Works between other compounds, and the distance, are unchecked. About a fifth of the library was added after this comparison: most of its magnets, ordered alloys and semimetals, every crystal of over 24 atoms, and those with Pr, Nd or a noble gas.", "properties": {"work of separation": {"bar": "missed, with an error in a change of 1.18 J/m², against a bar of 0.45 and 1.44 for predicting no change", "least_change_taken_as_resolved": "1.45 J/m²"}, "contact potential": {"bar": "missed, with an error in a change of 0.41 eV, against a bar of 0.30 and 0.82 for predicting no change", "least_change_taken_as_resolved": "0.45 eV"}}}, "warnings": ["Nothing tests how far the two crystals would react in time, or whether this interface could be grown. Other faces, endings or oxygen contents can give very different values."], "caution": "Some of these results are doubtful; see the notes after them.", "substrate": {"formula": "Hf", "space_group": "P6_3/mmc", "lattice_lengths_A": [3.183, 3.183, 5.022], "face": "(0001)", "cells_in_the_ending": 1, "outer_planes_before_relaxing": "Hf, Hf at 2.5 Å", "bare_work_function_eV": 4.62}, "film": {"formula": "TiSe2", "space_group": "P-3m1", "lattice_lengths_A": [3.546, 3.546, 6.074], "face": "(0001)", "cells_in_the_ending": 1, "outer_planes_before_relaxing": "Se, Ti at 1.5 Å", "on_the_relaxed_bare_face": "each element's outermost atom lies at a depth of 0.0 Å for Se and 1.5 Å for Ti", "note": "The lattice lengths are the unstrained crystal's, and the bare levels the strained film's.", "bare_work_function_eV": 5.57}, "fit": "7 cells of TiSe₂(0001) on 9 of Hf(0001), with [41-50] along [11-20], in 79.0 Å² and 87 atoms; the film is strained by +1.8% and +1.8% in the plane and −0.8% along its normal", "values": {"work_of_separation_J_per_m2": 2.27, "shortest_distance_across_A": 2.61, "contact_potential_eV": 0.94}, "standard_errors": {}, "definitions": {"work_of_separation_J_per_m2": "The energy to part the interface into two relaxed slabs, with the film still strained.", "shortest_distance_across_A": "The shortest distance between an atom of the substrate and one of the film.", "contact_potential_eV": "The film's work function less the substrate's, on the bare faces that join."}, "search": ["the learned potential PET-MAD, with D3's dispersion, relaxed 32 placings, and has a work of separation of 2.55 J/m² for this one", "Hf ends, before relaxing and in one cell of its face, in Hf, Hf at 2.5 Å", "TiSe₂ ends, before relaxing and in one cell of its face, in Se, Ti at 1.5 Å"], "other_endings": [], "bonding": "shortest distance across 2.61 Å (Se–Hf, the film's atom first); contacts within 1.17 times their covalent radii and 0.7 Å of both atoms' shortest: Se–Hf 24.1 per nm² at 2.61–3.07 Å", "structure": {"cell_A": [[9.548, 0.0, 0.0], [-4.774, 8.269, 0.0], [0.0, 0.0, 34.56]], "symbols": "Hf Hf Hf Hf Hf Hf Hf Hf Hf Hf Hf Hf Hf Hf Hf Hf Hf Hf Hf Hf Hf Hf Hf Hf Hf Hf Hf Hf Hf Hf Hf Hf Hf Hf Hf Hf Hf Hf Hf Hf Hf Hf Hf Hf Hf Se Ti Se Se Ti Se Se Ti Se Se Ti Se Se Ti Se Se Ti Se Se Ti Se Se Ti Se Se Ti Se Se Ti Se Se Ti Se Se Ti Se Se Ti Se Se Ti Se", "substrate_atoms": 45, "positions_from_the_learned_potential_A": [[1.59, 0.92, 6.7], [-0.0, 1.84, 9.12], [1.59, 0.92, 11.68], [0.06, 1.86, 14.22], [1.68, 0.86, 16.67], [-0.0, 3.67, 6.7], [-1.59, 4.59, 9.12], [-0.0, 3.68, 11.68], [-1.6, 4.52, 14.22], [-0.0, 3.67, 16.92], [-1.59, 6.43, 6.7], [-3.18, 7.35, 9.12], [-1.59, 6.43, 11.68], [-3.17, 7.36, 14.16], [-1.66, 6.28, 16.65], [4.77, 0.92, 6.7], [3.18, 1.84, 9.12], [4.77, 0.92, 11.68], [3.24, 1.86, 14.27], [4.77, 0.92, 16.88], [3.18, 3.67, 6.7], [1.59, 4.59, 9.12], [3.18, 3.68, 11.68], [1.53, 4.63, 14.22], [3.08, 3.8, 16.65], [1.59, 6.43, 6.7], [-0.0, 7.35, 9.12], [1.59, 6.43, 11.68], [-0.05, 7.39, 14.27], [1.58, 6.53, 16.66], [7.95, 0.92, 6.7], [6.36, 1.84, 9.12], [7.96, 0.92, 11.68], [6.36, 1.77, 14.27], [8.12, 0.93, 16.65], [6.36, 3.67, 6.7], [4.77, 4.59, 9.12], [6.37, 3.68, 11.68], [4.78, 4.57, 14.16], [6.27, 3.62, 16.67], [4.77, 6.43, 6.7], [3.18, 7.35, 9.12], [4.77, 6.43, 11.68], [3.16, 7.35, 14.16], [4.77, 6.43, 16.52], [-3.41, 8.0, 27.86], [2.73, 1.29, 26.37], [-1.37, 7.6, 24.87], [-3.43, 8.07, 21.98], [2.69, 1.34, 20.49], [-1.48, 7.74, 18.83], [2.73, 6.81, 27.86], [8.87, 0.11, 26.37], [4.77, 6.42, 24.87], [2.66, 6.78, 21.98], [8.77, 0.09, 20.58], [4.76, 6.43, 19.1], [5.45, 4.45, 27.86], [-2.72, 6.02, 26.37], [-2.05, 4.06, 24.87], [5.52, 4.43, 21.98], [-2.74, 6.12, 20.59], [-1.96, 4.25, 18.87], [-0.68, 5.63, 27.86], [0.69, 7.2, 26.37], [1.36, 5.24, 24.87], [-0.67, 5.65, 21.95], [0.67, 7.18, 20.48], [1.46, 5.08, 18.87], [2.04, 3.27, 27.86], [3.42, 4.84, 26.37], [4.09, 2.88, 24.87], [2.03, 3.26, 21.96], [3.48, 4.81, 20.59], [4.25, 2.91, 18.83], [4.77, 0.91, 27.86], [6.14, 2.47, 26.37], [6.82, 0.51, 24.87], [4.76, 0.91, 21.88], [6.16, 2.49, 20.49], [6.75, 0.37, 18.83], [8.18, 2.09, 27.86], [0.01, 3.65, 26.37], [0.68, 1.69, 24.87], [8.16, 2.12, 21.96], [-0.0, 3.67, 20.51], [0.48, 1.7, 18.87]], "relaxed_positions_A": [[1.59, 0.92, 6.7], [-0.0, 1.84, 9.12], [1.59, 0.92, 11.68], [0.03, 1.86, 14.21], [1.68, 0.92, 16.61], [-0.0, 3.67, 6.7], [-1.59, 4.59, 9.12], [0.0, 3.68, 11.68], [-1.6, 4.55, 14.21], [-0.02, 3.7, 16.83], [-1.59, 6.43, 6.7], [-3.18, 7.35, 9.12], [-1.59, 6.43, 11.68], [-3.16, 7.38, 14.15], [-1.71, 6.27, 16.64], [4.77, 0.92, 6.7], [3.18, 1.84, 9.12], [4.77, 0.92, 11.68], [3.25, 1.88, 14.26], [4.75, 0.92, 16.84], [3.18, 3.67, 6.7], [1.59, 4.59, 9.12], [3.18, 3.68, 11.68], [1.55, 4.61, 14.21], [3.1, 3.85, 16.64], [1.59, 6.43, 6.7], [-0.0, 7.35, 9.12], [1.59, 6.43, 11.68], [-0.08, 7.4, 14.27], [1.53, 6.51, 16.61], [7.95, 0.92, 6.7], [6.36, 1.84, 9.12], [7.96, 0.92, 11.68], [6.35, 1.76, 14.27], [8.14, 0.91, 16.64], [6.36, 3.67, 6.7], [4.77, 4.59, 9.12], [6.37, 3.68, 11.68], [4.78, 4.56, 14.16], [6.31, 3.6, 16.64], [4.77, 6.43, 6.7], [3.18, 7.35, 9.12], [4.77, 6.43, 11.68], [3.15, 7.36, 14.15], [4.77, 6.45, 16.45], [-3.39, 8.02, 27.95], [2.76, 1.31, 26.46], [-1.34, 7.62, 24.96], [-3.41, 8.11, 21.97], [2.7, 1.36, 20.41], [-1.52, 7.75, 18.8], [2.75, 6.83, 27.95], [8.9, 0.13, 26.46], [4.79, 6.44, 24.96], [2.65, 6.77, 21.97], [8.77, 0.08, 20.57], [4.77, 6.44, 19.06], [5.48, 4.47, 27.95], [-2.7, 6.04, 26.46], [-2.03, 4.08, 24.96], [5.55, 4.42, 21.97], [-2.77, 6.16, 20.58], [-1.93, 4.26, 18.84], [-0.66, 5.65, 27.95], [0.71, 7.22, 26.46], [1.38, 5.26, 24.96], [-0.68, 5.65, 21.94], [0.63, 7.21, 20.46], [1.48, 5.08, 18.84], [2.07, 3.29, 27.95], [3.44, 4.86, 26.46], [4.11, 2.9, 24.96], [2.05, 3.27, 21.93], [3.53, 4.84, 20.58], [4.29, 2.94, 18.8], [4.79, 0.93, 27.95], [6.17, 2.49, 26.46], [6.84, 0.53, 24.96], [4.76, 0.92, 21.88], [6.16, 2.44, 20.46], [6.75, 0.34, 18.8], [8.2, 2.11, 27.95], [0.03, 3.68, 26.46], [0.7, 1.72, 24.96], [8.18, 2.11, 21.95], [0.01, 3.68, 20.54], [0.46, 1.71, 18.84]], "largest_force_eV_per_A": 0.058}, "notes_on_the_results": {"warnings": ["TiSe₂ has few states at its Fermi level, which its faces, strain or doping can therefore move, and it's calculated without spin–orbit coupling."]}, "run_times": ["structure search with the learned potential PET-MAD and D3 (87 atoms): 105 s on 16 vCPUs (AMD EPYC).", "r²SCAN+rVV10 relaxation of a slab in our DFT code, 3 runs (42 to 87 atoms): 50 to 418 s each on 16 vCPUs (Intel Xeon).", "r²SCAN+rVV10 single point of a slab in our DFT code (87 atoms): 454 s on 60 vCPUs (Intel Xeon).", "r²SCAN+rVV10 single point of a slab in our DFT code, 2 runs (42 to 45 atoms): 177 to 454 s each on 16 vCPUs (Intel Xeon)."]}